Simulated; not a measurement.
{"formula": "Co4In", "space_group": "I4/m", "property": "Bader charges", "method": {"name": "r²SCAN, with Bader's analysis of the density", "program": "our DFT code", "known_error": "In our tests on over 100 crystals, our DFT code's and VASP's mean charges of an element differed by 0.01 e in the median, and by about 0.3 e at most, in perchlorates, where our DFT code's match a calculation with all the electrons."}, "notes": ["A Bader charge is not an oxidation state: in a salt it's usually smaller, and in an alloy it also counts how the atoms share the space.", "Our own script averages the atoms' charges, and gives any maximum of the density on a bond between two like atoms of a non-metal or metalloid to those atoms.", "Electrons between the atoms, as in an electride, count as an atom's unless the density has a maximum there.", "The remaining notes are on the crystal's structure and ground state.", "r²SCAN puts the magnetic metals Cr, Fe and Co too low in energy beside many of their compounds, so one that has been made can seem unstable, most of all where that element is among its competing phases.", "r²SCAN can give a metal moments that are too large, or that the real one lacks, and can choose the wrong order."], "structure": {"cell": {"a": 5.865, "c": 3.699}, "sites": [["Co", "8h", 0.1874, 0.4105, 0], ["In", "2a", 0, 0, 0]], "relaxed_in": "r²SCAN", "starting_structure": "a calculated one from the Alexandria database"}, "values": {"mean_charges_e": {"Co": -0.07, "In": 0.28}, "mean_basin_volumes_Å3": {"Co": 12.1, "In": 15.2}}, "ground_state": {"method": "r²SCAN", "program": "our DFT code", "energy_above_hull_meV_per_atom": 179, "magnetic_order": "ferromagnetic"}, "run_times": {"this_property": ["Our DFT code, r²SCAN single point with Bader charges (5 atoms, 1,296 k-points, spin-polarised): 1.7 min on 4 vCPUs (Intel Xeon)."]}}